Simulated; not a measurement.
{"formula": "Rb2Fe2I7", "space_group": "Cm", "property": "electric field gradients and quadrupole couplings", "method": {"name": "r²SCAN+U+rVV10 (U = 2.5 eV on Fe)", "program": "dft", "known_error": "In our tests on 74 crystals, none a known magnet or with a U, 83 quadrupole couplings lay typically 10% from the measured ones, but small ones can be far off, and in four salts with nearly degenerate d orbitals Fe's Mössbauer splittings were mostly 1.6 to 3 times too large."}, "notes": ["The gradients are for atoms at rest. Vzz is the tensor's principal value of largest size. A coupling is the size of eQVzz/h, for the isotope's tabulated quadrupole moment Q (Stone, IAEA, INDC(NDS)-0833, 2021). A site's number counts its element's sites in the structure's order.", "Spin–orbit coupling is left out, which can move the gradients at and beside I. In our tests it moved some heavy elements' by next to nothing, and Bi's in Bi₂Se₃ by over half.", "The gradients are those of the magnetic state, whose order, uneven filling of the orbitals or slight distortion can give a site a gradient or an asymmetry that the structure's symmetry forbids. Where it makes a site's atoms differ, the largest is given. An NQR line leaves out the hyperfine field of that order, which would split it.", "The remaining notes are on the crystal's structure and ground state.", "In our tests on five chlorides and bromides, the gap in r²SCAN with a U was up to 1.5 eV too narrow.", "With spin–orbit coupling a gap in r²SCAN+U+rVV10 is usually too narrow, so it needn't be nearer the real one than the gap without.", "r²SCAN+U+rVV10 can choose the wrong magnetic order, or give one to a crystal that really has none.", "With a U, an order of the d orbitals can distort a crystal far more than it really does."], "caution": "The crystal's structure or ground state is in some doubt; see the notes after the results.", "structure": {"cell": {"a": 12.296, "b": 12.911, "c": 7.056, "beta": 116.75}, "sites": [["Rb", "4b", 0, 0.2187, 0], ["Fe", "2a", 0.2025, 0, 0.8171], ["Fe", "2a", 0.7274, 0, 0.0491], ["I", "2a", 0.2273, 0, 0.1992], ["I", "2a", 0.492, 0, 0.8684], ["I", "2a", 0.7919, 0, 0.7511], ["I", "4b", 0.1705, 0.183, 0.6528], ["I", "4b", 0.3055, 0.3361, 0.2728]], "relaxed_in": "r²SCAN+U+rVV10 (U = 2.5 eV on Fe)", "starting_structure": "a calculated one from the Alexandria database"}, "values": {"sites": {"Rb": {"Vzz_1e21_V_per_m2": 1.91, "asymmetry": 0.75, "isotope": "87Rb", "quadrupole_coupling_size_MHz": 6.16, "highest_NQR_line_MHz": 3.36}, "Fe1": {"Vzz_1e21_V_per_m2": -7.45, "asymmetry": 0.27}, "Fe2": {"Vzz_1e21_V_per_m2": 0.71, "asymmetry": 0.27}, "I1": {"Vzz_1e21_V_per_m2": 26.4, "asymmetry": 0.1, "Vzz_axis": "towards a neighbouring Fe", "isotope": "127I", "quadrupole_coupling_size_MHz": 438, "highest_NQR_line_MHz": 131}, "I2": {"Vzz_1e21_V_per_m2": 37.0, "asymmetry": 0.15, "Vzz_axis": "towards a neighbouring Fe", "isotope": "127I", "quadrupole_coupling_size_MHz": 615, "highest_NQR_line_MHz": 184}, "I3": {"Vzz_1e21_V_per_m2": 33.7, "asymmetry": 0.06, "Vzz_axis": "towards a neighbouring Fe", "isotope": "127I", "quadrupole_coupling_size_MHz": 560, "highest_NQR_line_MHz": 168}, "I4": {"Vzz_1e21_V_per_m2": 27.4, "asymmetry": 0.06, "Vzz_axis": "towards a neighbouring Fe", "isotope": "127I", "quadrupole_coupling_size_MHz": 455, "highest_NQR_line_MHz": 137}, "I5": {"Vzz_1e21_V_per_m2": 30.2, "asymmetry": 0.11, "Vzz_axis": "towards a neighbouring Fe", "isotope": "127I", "quadrupole_coupling_size_MHz": 503, "highest_NQR_line_MHz": 151}}}, "ground_state": {"method": "r²SCAN+U+rVV10", "program": "dft", "energy_above_hull_meV_per_atom": 76, "magnetic_order": "antiferromagnetic"}, "notes_on_the_results": {"notes": ["By Löwdin's projections, I2's p orbital along the axis of Vzz holds 1.68 electrons, and the two across it 1.91 each on average; I3's p orbital along the axis of Vzz holds 1.67 electrons, and the two across it 1.90 each on average; I5's p orbital along the axis of Vzz holds 1.68 electrons, and the two across it 1.89 each on average. These counts move charge from anions to cations, so they compare only between sites with like neighbours, and to about 0.03 electron. In our tests such counts followed large changes of a gradient, but not always those of about 10%.", "The remaining notes are on the crystal's structure and ground state.", "The crystal's relaxation moved far from the starting structure.", "The crystal's relaxation began in space group C2/m with 11 atoms in the primitive cell, and didn't keep that symmetry.", "The electrons with a U may settle in several states, and this is the lowest that a search found in this cell.", "The ground state's band edges weren't searched for again with spin–orbit coupling, so its gap with that may be too wide."]}, "run_times": {"this_property": ["r²SCAN+U+rVV10 single point with electric field gradients (22 atoms, 36 k-points, spin-polarised): 8.9 min on 16 vCPUs (Intel Xeon).", "r²SCAN+U+rVV10 single point (22 atoms, 36 k-points, spin-polarised): 4.8 min on 16 vCPUs (Intel Xeon).", "Together these used 3.7 vCPU-hours."]}}